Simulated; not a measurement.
{"formula": "Ir2CuZn8", "space_group": "Immm", "property": "orbital make-up of the electronic states", "method": {"name": "r²SCAN, with Löwdin's projections of the states", "program": "our DFT code", "known_error": "In our tests on 61 crystals, our DFT code and VASP agreed within 0.05 eV on a centre and 1 point on a share nine times in ten, but another choice of orbitals often changes a share by 10 to 60% of itself, and typically moves a centre by 0.1 eV, or by 0.3 for an early metal's d and 0.7 for a metal's p."}, "notes": ["Our DFT code projects the states on free atoms' orbitals, made orthogonal by Löwdin's method, and our own script averages over energy, so counts and shares are approximate.", "A shell's centre is the mean energy of the middle 80% of its filled states, over all its element's atoms, and its marks are the means around their 10% and 90% points. Its count includes its share of the bonds, so a formally empty shell has one too.", "In our tests against measurement (in arXiv:1505.05245 and arXiv:2007.11150), r²SCAN put the d states of Zn and Cd 1.6 to 3.2 eV too high.", "Energies are from the Fermi level, and states are counted down to −12 eV, or −17 for Zn 3d. A shell may have gaps between its marks, so its centre is a mean and needn't be a level. Weight in a distant band can pull a mark far out, and the centre too.", "Densities of states are of both spins, and are converged to about 5%, except beside narrow peaks and in dips. Those at the Fermi level are averaged over about 0.1 eV, so beside a steep edge they take in its tail.", "These states are calculated without spin–orbit coupling, which would split Ir 5d."], "caution": "Some of these results are doubtful; see the notes after them.", "values": {"filled_shells": {"Ir 5d": {"electrons_per_atom": 8.7, "centre_eV": -2.59, "lower_mark_eV": -5.5, "upper_mark_eV": -1.1}, "Cu 3d": {"electrons_per_atom": 9.8, "centre_eV": -3.45, "lower_mark_eV": -4.4, "upper_mark_eV": -2.6}, "Zn 3d": {"electrons_per_atom": 10.0, "centre_eV": -7.53, "lower_mark_eV": -8.1, "upper_mark_eV": -6.9}}, "states_at_the_fermi_level_per_eV_per_atom": 0.33, "mean_states_per_eV_per_atom_in_ranges_from_the_fermi_level": {"−1.5 to 0 eV": 0.4, "−0.3 to 0 eV": 0.31, "0 to 0.3 eV": 0.33, "0 to 1.5 eV": 0.27}, "shares_at_the_fermi_level_percent": {"Ir 5d": 26, "Cu 3d": 2, "Zn 3d": 2, "the rest": 69}, "states_at_the_fermi_level_per_eV_per_atom_of_its_element": {"Ir 5d": 0.47, "Cu 3d": 0.088, "Zn 3d": 0.01}}, "structure": {"cell": {"a": 4.149, "b": 7.061, "c": 10.606}, "sites": [["Ir", "4i", 0, 0, 0.2835], ["Cu", "2a", 0, 0, 0], ["Zn", "4h", 0, 0.178, 0.5], ["Zn", "4j", 0.5, 0, 0.1339], ["Zn", "8l", 0, 0.2991, 0.1484]], "relaxed_in": "r²SCAN", "starting_structure": "a calculated one from the Alexandria database"}, "ground_state": {"method": "r²SCAN", "program": "our DFT code", "energy_above_hull_meV_per_atom": 82, "magnetic_order": "none"}, "notes_on_the_results": {"notes": ["Within 1.5 eV of the Fermi level the density of states, per eV and atom and averaged over about 0.1 eV, is highest (0.61) at the lower end of that range. Within 1.5 eV of the Fermi level it is lowest (0.24) at +1.20 eV.", "The rest of the states lies in shells that aren't named, such as most elements' outer s, or in no orbital, as between the atoms. At the Fermi level it is so large that the named shells are a poor description. Most metals' empty p shells aren't projected on, so their neighbours' counts and shares take in part of that weight."]}, "run_times": {"this_property": ["Our DFT code, r²SCAN single point with density of states (11 atoms, 10×10×10 k-mesh, 18×18×18 k-mesh for the density of states): 2.7 min on 16 vCPUs (Intel Xeon)."]}}